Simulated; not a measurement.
{"formula": "La(CO3)(OH)", "space_group": "P2_12_12_1", "property": "band gap", "method": {"name": "HSE06, without phonons or spin–orbit coupling, but for the values that name the coupling", "program": "dft"}, "values": {"band_gap_eV": 7.32, "gap_type": "direct", "valence_top_at": "Γ", "conduction_bottom_at": "Γ", "least_direct_gap_eV": 7.32, "band_gap_with_spin_orbit_eV": 7.31}, "structure": {"cell": {"a": 5.058, "b": 7.43, "c": 8.552}, "sites": [["La", "4a", -0.0001, 0.1047, 0.3311], ["H", "4a", 0.1351, 0.2529, 0.0246], ["C", "4a", 0.0022, 0.0542, 0.6813], ["O", "4a", -0.0003, 0.2888, 0.0992], ["O", "4a", 0.0006, 0.4571, 0.6953], ["O", "4a", 0.2157, 0.5988, 0.8856], ["O", "4a", 0.225, 0.0997, 0.6196]], "relaxed_in": "r²SCAN", "starting_structure": "a guess, made by putting other elements into another crystal's structure, and relaxing or resizing it with learned potentials"}, "ground_state": {"method": "r²SCAN", "program": "dft", "energy_above_hull_meV_per_atom": 0, "band_gap_eV": 5.53, "magnetic_order": "none"}, "notes_on_the_results": {"notes": ["The gap with spin–orbit coupling is HSE06's, less the 0.01 eV that the coupling takes from the gap in r²SCAN on this structure."], "on_the_method": {"known_error": "In our tests on 19 crystals other than halides to which it gave over 6 eV, HSE06 missed the measured gap, mostly an edge of absorption, by 0.65 eV on average, and was usually too narrow."}}, "run_times": {"this_property": ["HSE06 single point with band energies (28 atoms, 24 k-points, bands at 5 k-points): 35 s on 16 vCPUs (AMD EPYC).", "r²SCAN+SOC single point with band energies (28 atoms, 45 k-points, with a search for the band edges over many further k-points): 65 s on 16 vCPUs (AMD EPYC).", "Together these used 27 vCPU-minutes.", "Of these, the runs added for a study of the band edges with spin–orbit coupling (methods run: r²SCAN+SOC) used 17 vCPU-minutes.", "A calculation may also rest on runs that weren't added for it."]}}